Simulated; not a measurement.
{"what": "The passage of one Se atom through monolayer h-BN with a Stone–Wales defect.", "series": ["Non-metal atoms through monolayer h-BN with a Stone–Wales defect (the atom changes)", "Se atoms through openings in monolayer h-BN (the opening changes)", "Se atoms through sheets with a Stone–Wales defect (the sheet changes)"], "method": "Plane-wave PAW DFT in VASP 6.6.1, with Gaussian smearing of 0.01 eV, and a correction of the energy for the cell's dipole. Structures, and every value that names no other method, are from r²SCAN+rVV10 on Γ alone, at its own lattice constant. Structures, paths and vibrations are on quicker settings (450 eV, coarser grids and softer datasets), and the values under energies are single points at 500 eV. At each minimum and top the next lower total moment was tried too. So was the next higher, if the free guest and the empty sheet have that much, if moments were opposed, or if the gap for turning a spin was under 1.2 eV. Where a low-lying state had two or more unpaired electrons on separate atoms, one start with those opposed was tried as well. The values of HSE06+D3(BJ), rev-vdW-DF2, RPBE+D3(0) are single points at those structures, from r²SCAN+rVV10's lowest spin state and any of another total within 0.4 eV, and not their own minima or saddles. D3 is added by the library dftd3, with no three-body term. The periodic cell is neutral, with one guest, and the sheet free-standing, with no substrate or field. Spin is collinear, with no spin–orbit coupling. Energies are static, with no zero-point or thermal terms, except where they say so.", "search": "The learned potential PET-MAD-S 1.6 proposed the structures: it dropped the atom on up to ten spots of each face (or of one, where they're alike) and put it at 16 random places in the sheet, all within 2.5 Å of the defect's middle, and relaxed 13 ways through, of which 1 had its minima relaxed in DFT. The minima and tops given here were then relaxed in r²SCAN+rVV10, with every atom free and the cell fixed, by our own optimiser. A hop's images were roughly relaxed across it, each with a spring to its proposed place, and its saddle was then converged with no spring. A saddle's order was tested only in the guest's own vibrations. The atom was also dropped into the widest channel in r²SCAN+rVV10 itself, and straight over the potential's best landing if that lay within the sheet and no other drop had reached it. The path is the lowest over all those hops, which may be joined through copies by symmetry. Hops that looked far lower than the highest weren't climbed. No path was tried on which the atom stays behind in place of one of the sheet's, or carries one away, so a lower route may exist.", "lab_check": "This kind missed its only measured barrier: r²SCAN+rVV10 gives 4.2 eV for H through flat graphene, four times the 1.0 eV that one lab infers for it (Sun et al., arXiv:1912.09220), perhaps of another process. H's binding to graphene is within 3% of a value inferred from its lifetime on graphite, and Si's bond in graphene's vacancy within 4% of its imaged length. Six of seven observed sites or moments are right. The exception is H on h-BN, which is seen on B in a thin film, and here rests unbonded. Nothing is checked for the chalcogenides, or for a barrier at a defect.", "known_errors": "The search can miss a lower path or minimum. Two random cases that were searched again, harder and from another seed, gave the same within 1 meV, which is too few to say how often. The cell's size is still untested for atoms. The other functionals are at the main one's lattice constant, so part of their spread is strain. In graphene and h-BN, RPBE gains about 0.8 eV for each Å by which the sheet's bonds lengthen in all, which can be most of a low barrier, and rev-vdW-DF2 a third of that. ", "definitions": "A minimum counts if the guest has pulled none of the sheet's atoms from its place and lies within 3.3 Å of the defect's axis, or else only where no other was found. A landing is the lowest such one that an atom dropped from that side relaxed into, which can lie within the sheet, or any lower one on the paths at over 0.5 Å from the middle on that side, if the way from there has the same top. A barrier is the path's top over that landing, so it leaves out the energy to get away again afterwards. The binding energy is the free atom's and the empty sheet's, less that of the deepest minimum that counts, which needn't lie on the path. A height is over the sheet's middle plane, as that lies about the atom. ", "doubts": ["Some of these results are doubtful; see the notes after them."], "empty_sheet": {"cell": "B36N36", "lattice_constant_A": 2.498, "faces_are_alike": false, "widest_straight_channel_radius_to_the_nuclei_A": 1.51, "buckling_A": 1.7, "cell_moment_muB": 0, "gap_between_the_cells_levels_at_Γ_eV": {"r²SCAN+rVV10": 3.95, "HSE06+D3(BJ)": 4.72}, "about": "It was relaxed from the lowest form that an earlier search, in our DFT code, had found from starts near the plain cut. One whose atoms have hopped to other sites could be lower.", "largest_move_as_the_opening_relaxed_A": 0.92}, "free_atom_moment_muB": {"r²SCAN+rVV10": 2.0, "HSE06+D3(BJ)": 2.0, "rev-vdW-DF2": 2.0, "RPBE+D3(0)": 2.0}, "outcome": "In the atom's deepest minimum the rotated bond has turned back, so the defect is gone, which gains the sheet alone 7.1 eV in r²SCAN+rVV10. So no binding energy is given. In r²SCAN+rVV10 the top lies 0.5 eV over the free atom, so a landed atom leaves the sheet more easily than it passes, unless leaving has as high a barrier, which wasn't calculated.", "energies": {"barrier_from_above_eV": {"r²SCAN+rVV10": 3.35, "HSE06+D3(BJ)": 3.1, "rev-vdW-DF2": 3.61, "RPBE+D3(0)": 3.88}, "barrier_from_below_eV": {"r²SCAN+rVV10": 3.35, "HSE06+D3(BJ)": 3.1, "rev-vdW-DF2": 3.61, "RPBE+D3(0)": 3.88}, "top_over_the_free_atom_eV": {"r²SCAN+rVV10": 0.5, "HSE06+D3(BJ)": 0.31, "rev-vdW-DF2": 0.77, "RPBE+D3(0)": 1.24}, "top_over_an_adatom_on_the_perfect_sheet_eV": {"r²SCAN+rVV10": 0.95, "HSE06+D3(BJ)": 0.78, "rev-vdW-DF2": 1.44, "RPBE+D3(0)": 1.65}}, "agreement": {"barrier_from_above": "The 4 functionals span 0.78 eV (23% of r²SCAN+rVV10's value), and agree on the sign.", "top_over_the_free_atom": "The 4 functionals span 0.93 eV (186% of r²SCAN+rVV10's value), and agree on the sign."}, "the_guest's_vibrations_per_cm": {"about": "Harmonic, and negative where imaginary. The sheet is held still, so the top's lowest, which is taken as the one along the path, can be real. Those under about 100, or 200 for H, are within the noise.", "at_the_landing_from_above": [114, 191, 266], "at_the_top": [-126, 401, 416]}, "what_zero_point_energy_would_add_to_the_barrier_eV": 0.02, "rates": {"about": "Passages a second of an atom at the upper landing, by harmonic transition-state theory with no tunnelling: the prefactor times exp(−barrier/kT). The prefactor has only the guest's own vibrations and zero-point energy, with the sheet held still and soft or imaginary modes taken as at least 50 cm⁻¹, so it's rough, by a factor of ten or more. It leaves out getting away on the far side, and the atom's leaving, pairing or etching the sheet by easier ways.", "at_25_C": {"log10_of_the_prefactor_per_s": 11.9, "log10_of_the_rate_per_s": {"r²SCAN+rVV10": -44.7, "HSE06+D3(BJ)": -40.5, "rev-vdW-DF2": -49.1, "RPBE+D3(0)": -53.7}, "spread_in_decades": 13.2}, "at_400_C": {"log10_of_the_prefactor_per_s": 12.0, "log10_of_the_rate_per_s": {"r²SCAN+rVV10": -13.1, "HSE06+D3(BJ)": -11.2, "rev-vdW-DF2": -15.0, "RPBE+D3(0)": -17.0}, "spread_in_decades": 5.8}}, "landing_from_above": {"height_A": 2.16, "nearest_neighbours_A": {"B": [1.99, 2.0]}, "moment_in_the_guest's_paw_sphere_muB": 0.0, "guest_bader_charge_e": -0.72, "largest_move_of_a_sheet_atom_A": 1.74, "sheet_bonds_opened": ["B–B from 1.69 to 2.28 Å"], "cell_moment_muB": 0, "gap_between_the_cells_levels_at_Γ_eV": {"r²SCAN+rVV10": 3.23, "HSE06+D3(BJ)": 3.94}}, "landing_from_below": {"height_A": -2.16, "nearest_neighbours_A": {"B": [1.99, 2.0]}, "moment_in_the_guest's_paw_sphere_muB": 0.0, "guest_bader_charge_e": -0.74, "largest_move_of_a_sheet_atom_A": 0.84, "sheet_bonds_opened": ["B–B from 1.69 to 2.28 Å"], "cell_moment_muB": 0, "gap_between_the_cells_levels_at_Γ_eV": {"r²SCAN+rVV10": 3.24, "HSE06+D3(BJ)": 3.95}}, "deepest_minimum": {"height_A": -2.16, "nearest_neighbours_A": {"N": [2.04]}, "moment_in_the_guest's_paw_sphere_muB": 0.0, "guest_bader_charge_e": -0.2, "largest_move_of_a_sheet_atom_A": 1.06, "sheet_bonds_opened": ["B–B from 1.69 to 2.47 Å", "N–N from 1.45 to 2.52 Å"], "sheet_bonds_made": ["B–N from 2.47 to 1.49 Å", "B–N from 2.65 to 1.44 Å"], "cell_moment_muB": 0, "gap_between_the_cells_levels_at_Γ_eV": {"r²SCAN+rVV10": 2.69, "HSE06+D3(BJ)": 3.61}}, "top_of_the_path": {"height_A": 0.07, "nearest_neighbours_A": {"B": [1.81, 1.83, 1.89]}, "moment_in_the_guest's_paw_sphere_muB": 0.0, "guest_bader_charge_e": -1.23, "largest_move_of_a_sheet_atom_A": 2.33, "sheet_bonds_opened": ["B–B from 1.69 to 3.20 Å", "B–N from 1.49 to 3.71 Å"], "sheet_bonds_made": ["B–N from 2.47 to 1.59 Å", "B–N from 2.71 to 1.56 Å"], "cell_moment_muB": 0, "gap_between_the_cells_levels_at_Γ_eV": {"r²SCAN+rVV10": 4.11, "HSE06+D3(BJ)": 4.92}, "energy_of_deforming_the_sheet_alone_eV": 5.79}, "path": {"about": "From above to below, in r²SCAN+rVV10 on the quicker settings. Energies count from the landing from above, and the images' include the smearing's entropy. Images are only roughly relaxed, on springs, and can lie a few per cent over a saddle. Of two humps in a hop that mirror each other only one was climbed.", "steps": [{"minimum_eV": 0.0, "height_A": 2.16, "nearest_neighbours_A": {"B": [1.99, 2.0]}}, {"hop": "not climbed, as it looked far lower than the highest"}, {"minimum_eV": 0.56, "height_A": 1.39, "nearest_neighbours_A": {"B": [1.99, 1.99, 2.05]}}, {"hop": "climbed", "top_eV": 3.39, "images_height_A": [1.39, 1.14, 0.7, 0.07, -0.38, -0.93, -1.26, -1.37], "images_eV": [0.56, 1.02, 2.5, 3.39, 2.84, 1.42, 0.65, 0.47], "images_cell_moment_muB": [0.0, 0.0, 0.0, 0.0, 0.0, 0.0, 0.0, 0.0]}, {"minimum_eV": 0.47, "height_A": -1.37, "nearest_neighbours_A": {"B": [2.0, 2.0, 2.06]}}, {"hop": "climbed", "top_eV": 2.63, "images_height_A": [-1.37, -1.37, -1.48, -1.72, -1.88, -2.06, -2.16], "images_eV": [0.47, 1.45, 2.12, 2.63, 1.05, 0.17, 0.0], "images_cell_moment_muB": [0.0, 0.0, 0.0, 0.0, 0.0, 0.0, 0.0]}, {"minimum_eV": 0.0, "height_A": -2.16, "nearest_neighbours_A": {"B": [1.99, 2.0]}}], "crosses_this_far_from_the_axis_A": 0.7}, "structures": {"about": "Cartesian positions in Å, from r²SCAN+rVV10, of the guest and then of 24 of the sheet's atoms about its way.", "cell": [[14.99, 0.0, 0.0], [-7.495, 12.982, 0.0], [0.0, 0.0, 14.0]], "empty": ["B -0.38 -0.44 -0.42", "N 0.29 0.62 0.12", "B -1.72 2.44 0.19", "N -0.36 1.89 0.39", "B 1.82 -3.98 -0.36", "B 0.43 -1.91 -0.62", "N 1.75 -2.51 -0.37", "B 1.76 0.65 0.35", "N 2.94 -0.26 0.14", "B 0.74 2.72 0.74", "N 1.97 1.98 0.81", "N 0.67 4.13 0.79", "B 2.96 -1.72 -0.10", "N 4.25 -2.46 -0.06", "B 4.28 0.40 0.23", "B 3.22 2.63 0.69", "N 4.40 1.84 0.44", "N -3.21 -2.63 -0.65", "B -3.01 0.27 -0.34", "N -1.82 -0.55 -0.61", "N -2.97 1.72 -0.07", "B -0.67 -4.13 -0.66", "B -1.95 -1.98 -0.77", "N -0.71 -2.73 -0.89"], "landing_from_above": ["Se 0.53 -0.93 2.68", "B -0.55 -0.16 1.19", "N 0.25 0.61 0.32", "B -1.75 2.43 -0.02", "N -0.40 1.83 -0.18", "B 1.87 -4.01 0.24", "B 0.58 -2.14 1.10", "N 1.84 -2.58 0.54", "B 1.74 0.62 0.05", "N 2.94 -0.28 0.18", "B 0.71 2.65 -0.53", "N 1.94 1.92 -0.50", "N 0.65 4.06 -0.67", "B 3.02 -1.76 0.33", "N 4.29 -2.48 0.16", "B 4.27 0.39 0.01", "B 3.19 2.59 -0.49", "N 4.38 1.82 -0.23", "N -3.16 -2.58 0.30", "B -3.08 0.30 0.51", "N -1.93 -0.50 0.90", "N -3.01 1.74 0.26", "B -0.64 -4.04 0.22", "B -1.94 -1.93 0.65", "N -0.68 -2.67 0.64"], "landing_from_below": ["Se 0.53 -0.94 -2.69", "B -0.55 -0.16 -1.19", "N 0.25 0.61 -0.34", "B -1.75 2.44 0.01", "N -0.40 1.84 0.17", "B 1.87 -4.01 -0.23", "B 0.58 -2.14 -1.10", "N 1.84 -2.58 -0.54", "B 1.74 0.62 -0.06", "N 2.94 -0.28 -0.18", "B 0.71 2.65 0.52", "N 1.94 1.92 0.50", "N 0.65 4.06 0.67", "B 3.02 -1.76 -0.33", "N 4.29 -2.48 -0.16", "B 4.27 0.39 -0.01", "B 3.19 2.59 0.49", "N 4.38 1.82 0.23", "N -3.16 -2.58 -0.29", "B -3.08 0.30 -0.51", "N -1.93 -0.50 -0.91", "N -3.01 1.74 -0.26", "B -0.64 -4.04 -0.21", "B -1.94 -1.93 -0.65", "N -0.68 -2.66 -0.63"], "deepest_minimum": ["Se -0.62 1.80 -2.38", "B -0.62 0.32 -0.20", "N 0.63 -0.37 -0.07", "B -1.91 2.55 -0.20", "N -0.62 1.80 -0.33", "B 1.87 -3.97 0.04", "B 0.63 -1.81 -0.01", "N 1.87 -2.53 0.03", "B 1.88 0.36 -0.05", "N 3.12 -0.36 0.01", "B 0.66 2.55 -0.20", "N 1.88 1.80 -0.07", "N 0.63 3.97 -0.07", "B 3.12 -1.80 0.03", "N 4.37 -2.52 0.04", "B 4.37 0.36 0.03", "B 3.13 2.53 -0.02", "N 4.37 1.80 0.03", "N -3.12 -2.53 0.02", "B -3.13 0.36 -0.05", "N -1.88 -0.37 -0.07", "N -3.13 1.80 -0.07", "B -0.62 -3.97 0.02", "B -1.88 -1.81 -0.02", "N -0.62 -2.53 -0.01"], "top_of_the_path": ["Se 0.56 -0.35 -0.19", "B -0.93 0.62 -0.81", "N -0.82 1.92 -1.46", "B -1.87 2.54 -0.49", "N -0.66 1.85 0.16", "B 1.93 -4.08 -0.14", "B 0.66 -2.14 -0.49", "N 1.95 -2.64 -0.20", "B 2.12 0.47 0.29", "N 3.22 -0.40 0.35", "B 0.65 2.54 0.27", "N 1.94 1.86 0.47", "N 0.64 3.96 0.20", "B 3.16 -1.85 0.12", "N 4.40 -2.57 0.21", "B 4.46 0.33 0.47", "B 3.19 2.56 0.50", "N 4.42 1.78 0.53", "N -3.12 -2.57 -0.41", "B -3.21 0.34 -0.47", "N -2.00 -0.39 -0.76", "N -3.16 1.78 -0.37", "B -0.63 -4.08 -0.42", "B -1.90 -1.84 -0.65", "N -0.64 -2.67 -0.70"]}, "notes_on_the_results": {"doubts": ["1 of the proposed minima didn't relax in DFT, and could be lower."]}, "run_times": ["r²SCAN+rVV10 relaxations of the perfect sheet's unit in VASP, at eight lattice constants (2 atoms): 412 s on 8 vCPUs (AMD EPYC).", "r²SCAN+rVV10 relaxation in VASP, with any trials of other spin states, 12 runs (72 to 73 atoms): 257 to 22,199 s each on 16 vCPUs (AMD EPYC, Intel Xeon).", "a search for resting places and paths, by the learned potential PET-MAD-S 1.6 (73 atoms): 896 s on 8 vCPUs (Intel Xeon).", "r²SCAN+rVV10 relaxation of one image across its path, in VASP, 11 runs (73 atoms): 486 to 1,455 s each on 16 vCPUs (AMD EPYC, Intel Xeon).", "r²SCAN+rVV10 search for a saddle in VASP, with the guest's vibrations and any trials of other spin states there, 2 runs (73 atoms): 820 to 1,678 s each on 16 vCPUs (AMD EPYC, Intel Xeon).", "single points in VASP, with any trials of other spin states, by r²SCAN+rVV10, rev-vdW-DF2, RPBE+D3(0), 5 runs (72 to 73 atoms): 386 to 1,526 s each on 16 vCPUs (AMD EPYC).", "single points in VASP, with any trials of other spin states, by r²SCAN+rVV10, HSE06+D3(BJ), 5 runs (72 to 73 atoms): 346 to 628 s each on 32 vCPUs (AMD EPYC, Intel Xeon).", "single points in VASP, with any trials of other spin states, by r²SCAN+rVV10 (72 atoms): 200 s on 16 vCPUs (Intel Xeon).", "the guest's vibrations by finite differences, in r²SCAN+rVV10, in VASP (73 atoms): 526 s on 16 vCPUs (AMD EPYC).", "single points in VASP, with any trials of other spin states, by r²SCAN+rVV10, rev-vdW-DF2, RPBE+D3(0) (1 atoms): 380 s on 8 vCPUs (AMD EPYC).", "single points in VASP, with any trials of other spin states, by r²SCAN+rVV10, HSE06+D3(BJ) (1 atoms): 263 s on 8 vCPUs (AMD EPYC).", "single points in VASP, with any trials of other spin states, by r²SCAN+rVV10 (1 atoms): 141 s on 8 vCPUs (AMD EPYC)."]}